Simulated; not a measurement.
{"formula": "Cu(SO2)2(PF6)2", "space_group": "Fdd2", "property": "magnetic ground state among collinear orders", "method": {"name": "r²SCAN", "program": "dft", "known_error": "On insulators without a U in our tests, it told rightly whether a magnet has a net moment or is an antiferromagnet in 124 of 135, missed measured ordered moments by 0.4 μB on average, and gave an order to 9 of 22 that really have none. Its competing phases and elements may have used any of our builds. Put on one zero, their energies agreed within 0.13 meV per atom in nine of ten, but about one magnetic run in fifty ended in another state."}, "notes": ["The moments are spins alone, and a site's is that within a sphere whose radius is about 0.4 of its atom's shortest bond.", "A label such as O2 counts that element's sites, in the structure's order.", "r²SCAN binds monovalent Cu in oxides too weakly against divalent Cu and the metal, by about 0.1 eV for each Cu atom in our test against measurement. So it makes Cu₂O unstable against CuO and Cu, though the real one is stable."], "caution": "Some of these results are doubtful; see the notes after them.", "structure": {"cell": {"a": 14.464, "b": 17.765, "c": 8.763}, "sites": [["Cu", "8a", 0, 0, -0.0395], ["P", "16b", 0.0979, 0.1959, 0.9108], ["S", "16b", 0.0979, 0.1608, 0.4186], ["O", "16b", 0.0682, 0.1086, 0.3052], ["O", "16b", 0.0811, 0.4653, 0.6235], ["F", "16b", 0.0187, 0.2078, 0.0366], ["F", "16b", 0.0246, 0.1918, 0.7772], ["F", "16b", 0.0676, 0.4326, 0.0489], ["F", "16b", 0.0731, 0.4481, 0.3085], ["F", "16b", 0.1089, 0.2853, 0.8951], ["F", "16b", 0.0921, 0.1055, 0.9416]], "relaxed_in": "r²SCAN", "starting_structure": "a calculated one from the Open Quantum Materials Database"}, "values": {"magnetic_order": "ferromagnetic", "kind_of_order_is_decided_in_this_method": false, "net_moment_μB_per_formula_unit": 1.0, "magnetisation_T": 0.041, "site_moments_μB": {"Cu": 0.75, "O2": 0.05, "F4": 0.03}, "list_of_orders": [{"order": "parallel spins", "energy_meV_per_magnetic_atom": 0}, {"order": "spins opposed in 1/4 of the Cu–Cu pairs at 6.13 Å", "energy_meV_per_magnetic_atom": 0.2}, {"order": "spins opposed in half of the Cu–Cu pairs at 6.13 Å", "energy_meV_per_magnetic_atom": 0.5}, {"order": "spins opposed in 3/4 of the Cu–Cu pairs at 6.13 Å", "energy_meV_per_magnetic_atom": 0.8}, {"order": "spins opposed in all of the Cu–Cu pairs at 6.13 Å", "energy_meV_per_magnetic_atom": 1.0}]}, "ground_state": {"method": "r²SCAN", "program": "dft", "energy_above_hull_meV_per_atom": 34}, "notes_on_the_results": {"notes": ["By their coarse meshes of k-points, the list's energies can be several meV off.", "The crystal's relaxation moved far from the starting structure.", "The magnetic order is undecided, since the lowest states are too close to rank with confidence. One of them has opposed spins and no net moment, and the values are for another.", "This is the lowest state found from nine collinear starts. The list's distances and energies, per Cu, are from rougher runs with fewer k-points, on the structure relaxed from parallel spins. With the full k-points, and relaxed only where that promised a gain, the best other state lies 0.3 meV per Cu higher. In the rougher runs, an opposed order at +1.0 meV per Cu has a gap in r²SCAN that is 0.05 eV wider than parallel spins'. The list leaves out the state without moments, which lies at +606.", "Without a U, the gap in r²SCAN of a compound with moments on an open d shell can be several times too narrow."]}}